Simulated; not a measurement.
{"formula": "CdP2", "space_group": "P4_32_12", "property": "Bader charges", "method": {"name": "r²SCAN, with Bader's analysis of the density", "program": "our DFT code", "known_error": "In our tests on over 100 crystals, our DFT code's and VASP's mean charges of an element differed by 0.01 e in the median, and by about 0.3 e at most, in perchlorates, where our DFT code's match a calculation with all the electrons."}, "notes": ["A Bader charge is not an oxidation state: in a salt it's usually smaller, and in an alloy it also counts how the atoms share the space.", "Our own script averages the atoms' charges, and gives any maximum of the density on a bond between two like atoms of a non-metal or metalloid to those atoms.", "The remaining notes are on the crystal's structure and ground state.", "The gap in r²SCAN is typically 20 to 30% too narrow, by our tests."], "values": {"mean_charges_e": {"Cd": 0.64, "P": -0.32}, "mean_basin_volumes_Å3": {"Cd": 22.8, "P": 23.7}}, "structure": {"cell": {"a": 5.318, "c": 19.835}, "sites": [["Cd", "8b", 0.1264, 0.3478, 0.2016], ["P", "8b", 0.0202, 0.0231, 0.6261], ["P", "8b", 0.1925, 0.7147, 0.4348]], "relaxed_in": "r²SCAN", "starting_structure": "a calculated one from the Materials Project"}, "ground_state": {"method": "r²SCAN", "program": "our DFT code", "energy_above_hull_meV_per_atom": 0, "magnetic_order": "none"}, "run_times": {"this_property": ["Our DFT code, r²SCAN single point with Bader charges (24 atoms, 64 k-points): 55 s on 4 vCPUs (AMD EPYC)."]}}